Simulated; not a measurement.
{"step": "Ni(CH2CHCH2)* → Ni(CH2CHCH)* + H*", "covered_by": "Al*, 12 in the cell, or 12.8 a nm²", "face": "NiAl(110)", "about": "Part of a network of reactions for the thermal atomic layer deposition of NiAl on itself. The slab was cut from the crystal at rev-vdW-DF2's lattice (a = 2.881 Å), and is 6.2 Å thick, with its lowest 50% of atoms held and Al and Ni outermost. In rev-vdW-DF2 it had the lowest surface energy of 8 endings of 5 low-index faces that aren't polar, each in its smallest cell, at chemical potentials midway between those of the film's equilibria with its two neighbouring solids. In rev-vdW-DF2's tests of this slab with Cl, CO and an adatom, a finer k-mesh than the energies' moved an energy of adsorption by up to 0.02 eV (1.2%), a wider cell (where the site was the same) by 0.01 eV (1.1%), and more held layers by 0.04 eV (2.9%), where the percentages are of those energies' mean size.", "method": "Plane-wave PAW DFT in our DFT code. rev-vdW-DF2 made the structures and vibrations, from starts that learned potentials proposed, and r²SCAN+rVV10, optB88-vdW and RPBE are single points on those structures. optB88-vdW is close kin to rev-vdW-DF2, so their agreement shows little. RPBE has no dispersion, so it binds large fragments too weakly, to the slab and to each other. A star marks what is adsorbed. Energies are electronic, with no zero-point energy unless they say so. PET-MAD ran with D3 dispersion. The slab is Al32Ni32, with its lowest 32 atoms held, in a cell of 0.94 nm² by 25 Å, with a dipole correction. Its k-mesh is 2×2 shifted for structures and 3×3 for energies, which are extrapolated from a Gaussian smearing of 0.2 eV. Each energy had a search for lower electronic states. rev-vdW-DF2's also tested for a magnet, and the other methods have spin only where it found one. In a bond or a structure the slab's atoms are marked (s) and the layer's (l), and z is from the slab's highest atom under the layer alone. Atoms count as bonded within 1.22 times the sum of their covalent radii plus 0.1 Å, and hollows of different stacking aren't told apart. Wavenumbers are with the slab held still, so by the reduced mass the stretch of a bond to one of its atoms is too low, by up to about half where that atom is much the lighter. The layer is held still too, so the stretch of a heavy atom's bond to one of its light atoms can be several times too low. The layer serves as the surface. Its atoms stay near their places in the lowest arrangement found in which all touch the slab, and none of the slab's moves by over about 1.8 Å. Each energy is taken against that layer alone. Whatever the equation names is added to the whole layer. Whether such a layer would form, or last at a process's temperature, isn't tested here. Each reactant and product is at its lowest found, in a cell of its own with the whole layer.", "the_layer_alone_in_rev-vdW-DF2": {"copies_by_their_bonds": {"Al to 2 Al and 2 Ni": 8, "Al to 2 Al": 4}, "contacts_of_bonding_length_between_copies": {"Al–Al": 24}}, "search": "The learned potential PET-MAD began 18 scans and 40 guesses with the bonds half made, and refined the lowest. DFT tried 2 of its lowest paths, and a lower one may exist. Moves between sites are taken to be faster than the step.", "known_errors": ["Against 15 barriers of small molecules on Ru, Rh, Ir and NiAl, derived from measurements (three are those of functionals that match molecular beams, one of them RPBE), the mean absolute error was 0.41 eV (46% of the mean size) in rev-vdW-DF2, 0.50 (55%) in r²SCAN+rVV10, 0.35 (39%) in optB88-vdW and 0.16 (18%) in RPBE. On average rev-vdW-DF2 put the 7 from the gas 0.56 eV (77%) too low, the 5 splittings on the surface 0.29 eV (31%) too low and the 3 recombinations 0.28 eV (22%) too high. In rev-vdW-DF2, 29 differences between them of over 0.2 eV (0.87 on average) were 58% off, and 86% had the right sign. So rev-vdW-DF2 missed our pass mark (0.2 eV and 25%, with differences under 50% off and 85% right in sign). RPBE met it. Trends between faces are barely tested. No measured case had a halogen, a precursor or a large ligand, or was on Mo or a silicide.", "In all 26 whole reactions that were checked against tabulated enthalpies (of metal halides, carbonyls and RuO₄), all four methods put the way from the gaseous precursor to the film too far uphill, by a mean 1.6 to 1.9 eV a molecule (47% to 57% of the mean size). Their spread doesn't show this error, and how it's shared among the steps is unknown.", "That check is of clean faces. Among spectators only two values were checked, water's binding among O on Ru and CO's barrier to burning among O on Rh (with 0.44 of a layer, against the measured 0.5), and the mean absolute error was 0.18 eV (20% of the mean size) in rev-vdW-DF2, 0.33 (37%) in r²SCAN+rVV10, 0.18 (21%) in optB88-vdW and 0.27 (30%) in RPBE. These are too few for a pass.", "A lower arrangement may exist. A fragment that is no step's reactant has seldom had such a start.", "Of 161 random states and tops on covered faces, a search twice as long from another seed found one lower by over 0.1 eV for 29 (18%), by 1.12 eV at most, and only a higher one for 25. It found one for 1 of the 2 that had none.", "In 14 random cases with no spin in the narrower cells, VASP's r²SCAN+rVV10 gave the saddles' heights over their two ends within 0.008 eV of this program's on average (1.0% of their mean size), and 0.04 eV at worst."], "outcome": "The top is a saddle that was converged on DFT's forces, with a negative curvature along its mode. DFT relaxations from its two sides gave the structures before and after it. Those could stop at 0.05 eV/Å, so either may be a shelf and no true minimum.", "top_above_the_reactants_eV": {"covered": {"rev-vdW-DF2": 1.87, "r²SCAN+rVV10": 1.88, "optB88-vdW": 1.98, "RPBE": 2.27, "range": "0.40 eV, 20% of their mean size (0.11 eV without RPBE)"}, "clean": {"rev-vdW-DF2": 1.24, "r²SCAN+rVV10": 1.19, "optB88-vdW": 1.39, "RPBE": 1.52}}, "top_above_the_products_eV": {"covered": {"rev-vdW-DF2": 1.15, "r²SCAN+rVV10": 1.26, "optB88-vdW": 1.25, "RPBE": 1.13, "range": "0.13 eV, 11% of their mean size (0.11 eV without RPBE)"}, "clean": {"rev-vdW-DF2": 0.7, "r²SCAN+rVV10": 0.78, "optB88-vdW": 0.74, "RPBE": 0.57}}, "reaction_energy_eV": {"covered": {"rev-vdW-DF2": 0.71, "r²SCAN+rVV10": 0.61, "optB88-vdW": 0.73, "RPBE": 1.15, "range": "0.54 eV, 68% of their mean size (0.12 eV without RPBE)", "signs": "agree"}, "clean": {"rev-vdW-DF2": 0.55, "r²SCAN+rVV10": 0.41, "optB88-vdW": 0.65, "RPBE": 0.95}}, "rise_of_the_top_from_the_clean_face_eV": {"rev-vdW-DF2": -0.78, "r²SCAN+rVV10": -0.76, "optB88-vdW": -0.77, "RPBE": -0.76, "range": "0.02 eV, 3% of their mean size (0.02 eV without RPBE)", "signs": "agree"}, "rates": {"about": "By transition-state theory, at kT/h over the highest in free energy of the top and the two sides, with no tunnelling, diffusion or count of equivalent paths. Where two fragments meet, a constant is per site, and is to be multiplied by both coverages. The adsorbate's atoms vibrate harmonically on a rigid slab, with imaginary modes and those under 50 cm⁻¹ raised to that, which understates the entropy of what is loosely bound. They leave out the layer's own vibrations and the entropy of its arrangements.", "°C": [200, 300, 400], "forward": {"rev-vdW-DF2_zero_point_change_to_the_top_eV": -0.19, "rev-vdW-DF2_prefactor_over_the_top_at_300_°C_per_s": "4.4e+11", "log10_rate_constant_per_s": {"rev-vdW-DF2": [-6.2, -3.1, -0.9], "r²SCAN+rVV10": [-6.3, -3.2, -1.0], "optB88-vdW": [-7.5, -4.1, -1.7], "RPBE": [-10.6, -6.7, -3.9], "range": [4.4, 3.6, 3.0], "range_without_RPBE": [1.3, 1.0, 0.8]}}, "backward": {"rev-vdW-DF2_zero_point_change_to_the_top_eV": -0.05, "rev-vdW-DF2_prefactor_over_the_top_at_300_°C_per_s": "8.2e+12", "log10_rate_constant_per_s": {"rev-vdW-DF2": [1.1, 3.2, 4.7], "r²SCAN+rVV10": [0.0, 2.3, 3.9], "optB88-vdW": [0.1, 2.4, 4.0], "RPBE": [1.4, 3.5, 4.9], "range": [1.4, 1.2, 1.0], "range_without_RPBE": [1.1, 0.9, 0.8]}}}, "in_rev-vdW-DF2": {"apart": {"Ni(CH2CHCH2)*": "Ni to 7 Al; C to 1 Al", "Ni(CH2CHCH)*": "Ni to 7 Al; C to 2 Al; C to 1 Al", "H*": "H to 2 Al"}, "along_the_path": {"before": {"eV_against_the_top_on_the_structures_mesh": -1.03, "parting_C2–H3_Å": 1.1, "bonded": "Ni to 7 Al; C to 1 Al (×2)"}, "top": {"eV_against_the_top_on_the_structures_mesh": 0.0, "parting_C2–H3_Å": 1.81, "bonded": "Ni to 7 Al and 1 Ni; C to 2 Al; C to 1 Al (×2)"}, "after": {"eV_against_the_top_on_the_structures_mesh": -0.4, "parting_C2–H3_Å": 2.82, "bonded": "Ni to 7 Al; C to 2 Al (×2); H to 1 Al; C to 1 Al"}}, "at_the_top": {"bonds_to_the_slab_Å": {"Ni1–Al(l)": [2.41, 2.43, 2.52, 2.55, 2.75], "Ni1–Al(s)": [2.48, 2.64], "Ni1–Ni(s)": [2.71], "C2–Al(l)": [2.05, 2.46], "C5–Al(l)": [2.0], "C7–Al(l)": [2.06]}, "own_bonds_Å": {"Ni1–C2": 2.07, "Ni1–H3": 1.5, "C2–H4": 1.11, "C2–C5": 1.52, "C5–H6": 1.1, "C5–C7": 1.53, "C7–H8": 1.1, "C7–H9": 1.1}, "bader_charge_e": "not given, as its basins were doubtful", "work_function_eV": {"the_layer_alone": 4.4, "with_it": 4.28}, "wavenumbers_cm-1": "756i 126 132 182 187 210 287 395 417 459 521 538 621 792 825 877 993 1010 1059 1107 1198 1365 1877 2884 2905 2919 2966", "structure_Å": "Ni1 0.00 0.00 2.03; C2 -1.04 0.90 3.57; H3 -0.27 -0.72 3.31; H4 -0.40 1.07 4.46; C5 -2.39 0.26 3.86; H6 -3.03 0.94 4.45; C7 -2.42 -1.18 4.37; H8 -1.57 -1.45 5.02; H9 -3.35 -1.38 4.94; Al(s) -1.26 -1.19 0.03; Al(s) 0.59 1.16 -0.08; Ni(s) 1.23 -1.22 -0.06; Al(l) 0.26 -2.40 1.96; Al(l) -0.97 2.32 2.11; Al(l) 1.77 1.81 2.33; Al(l) -2.74 0.27 1.89; Al(l) 2.29 -0.80 2.08; Al(l) -2.51 -2.42 2.72"}}, "notes": ["Ni(CH2CHCH2)* is bound differently on the clean face (Ni to 2 Al and 2 Ni), so the two faces' values are of unlike states.", "The two faces' tops are bound in unlike ways, so their difference includes a change of path."], "notes_on_the_results": {"doubts": ["The top moves an atom of the slab or the layer by 0.86 Å, so it doesn't simply lie on the face as that was cut."]}, "run_times": ["a search for a fragment's layers with the learned potential PET-MAD (84 atoms): 852 s on 16 vCPUs (AMD EPYC).", "anneals by molecular dynamics, and relaxations with a learned potential, and not DFT (76 atoms): 113 s on one shared H100.", "relaxations with a learned potential, and not DFT (76 atoms): 1 s on one shared H100.", "rev-vdW-DF2 relaxation of a slab in our DFT code, 5 runs (76 atoms): 21 to 278 s each on 16 vCPUs (AMD EPYC, Intel Xeon).", "rev-vdW-DF2 single point on a slab in our DFT code, with a search for lower electronic states, 4 runs (76 to 85 atoms): 26 to 780 s each on 16 vCPUs (AMD EPYC, Intel Xeon).", "a search for a fragment's poses with the learned potential PET-MAD (85 atoms): 604 s on 16 vCPUs (AMD EPYC).", "a search for a step's saddles with the learned potential PET-MAD (85 atoms): 1,547 s on 16 vCPUs (AMD EPYC).", "rev-vdW-DF2 search for a saddle and its ends in our DFT code, with the learned potential PET-MAD choosing the steps (85 atoms): 1,494 s on 16 vCPUs (Intel Xeon).", "r²SCAN+rVV10 single point on a slab in our DFT code, with a search for lower electronic states, 2 runs (76 to 85 atoms): 98 to 143 s each on 16 vCPUs (AMD EPYC, Intel Xeon).", "optB88-vdW single point on a slab in our DFT code, with a search for lower electronic states, 2 runs (76 to 85 atoms): 43 to 120 s each on 16 vCPUs (Intel Xeon).", "RPBE single point on a slab in our DFT code, with a search for lower electronic states, 2 runs (76 to 85 atoms): 23 to 31 s each on 16 vCPUs (AMD EPYC).", "rev-vdW-DF2 force constants of an adsorbate by finite differences in our DFT code, 2 runs (85 atoms): 281 to 592 s each on 16 vCPUs (Intel Xeon)."]}